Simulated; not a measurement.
{"property": "formation energy and charge levels of a defect in a 2D semiconductor or insulator", "host": "monolayer SnS₂ (1T)", "formula": "SnS2", "defect": "an adatom of Ge", "symbol": "Ge_ad", "series": ["Adatoms on monolayer SnS₂, with what is put in changing", "Monolayers with Ge as an adatom, with the host changing"], "method": "Plane-wave PAW DFT in our DFT code, on a free-standing monolayer that repeats only in its plane, with no symmetry and no vibrations. r²SCAN+rVV10 made 95 rough relaxations in a cell of 36 sites at one k-point, from different sites, remade bonds, random moves and net spins, and from the lowest neutral shapes among 120 relaxations in a learned potential. The search had no starts from the learned potential PET-MAD. In 3,051 other cases its starts gave a neutral form over 0.1 eV (4% of a typical gap) below the other first starts' in 1.0%, and such a form of another defect in 2.4%. That test covered only neutral states. r²SCAN+rVV10 relaxed the lowest few at each charge in the main cell of 108 sites at Γ, and HSE06, which has no dispersion here, relaxed the lowest few of those, and each charge's shape at the next. r²SCAN+rVV10 also tried HSE06's lowest. rev-vdW-DF2 relaxed only r²SCAN+rVV10's lowest, or failing that HSE06's. Each of these three functionals has its own lattice, which is held. Forces were brought under 0.025 eV/Å. The charges from −2 to +2 were tried. The screened hybrid is a single point on HSE06's structure. It is r²SCAN with a share of exact exchange that follows the sheet's calculated screening, from 13% at short range to 100% at long range. Spin–orbit coupling is only in the values that name it, which are single points with any moment along the normal. Each listed charge's lowest state in the main cell was tested by our DFT code's search for lower electronic states. A charged cell is corrected to a lone defect by our own form of the dielectric-slab correction (after Komsa and others, Phys. Rev. X 4, 031044), with r²SCAN+rVV10's static polarisabilities and the far atoms' potentials.", "lab_check_and_known_error": "This kind missed its lab check for levels, sites and ionisation energies, and passed it for the type of doping. The levels were measured by tunnelling in Mo and W dichalcogenides on substrates, while these sheets are free, and are themselves uncertain by 0.1 to 0.35 eV. With spin–orbit shifts added, HSE06's one-electron levels missed 21 measured depths by 0.30 eV on average (14% of the gap, against a mark of 10%), mostly by being shallower, and ordered 87% of clearly different pairs rightly. Its charge transition levels missed 12 by 0.29 eV (15%), the screened hybrid's by 0.27 (14%), and both ordered only 55% rightly. HSE06 had the measured type of doping in 24 of 26 cases, and the site, shape or spin in 10 of 14, some of them measured on thicker crystals, and two hosts' ionisation energies missed by 3% on average. Before doubtful measurements were set aside those were 25 of 29, 10 of 15 and, for three hosts, 6%. No formation energy was checked against a measurement. In r²SCAN+rVV10, and mostly in Mo and W dichalcogenides, a cell about twice as large moved formation energies and levels by 0.02 eV on average (under 1% of the mean energy or gap), though a shallow carrier's can move by 0.2. In that functional VASP repeated 49 formation energies to 0.02 eV on average (0.7% of their mean size), and 99 levels to under 0.01 eV (0.3% of the gap). In 59 cases from across this kind, a search with three times the starts found an HSE06 state that was over 0.1 eV lower (4% of a typical gap) at 10 of 195 charges, by up to 0.85 eV, though at none in a Mo or W dichalcogenide.", "definitions": "A defect counts as named while its guests stay near their sites and no other atom leaves its own by most of a bond. Other defects of the same atoms, such as swaps, weren't searched in full. Charge transition levels are thermodynamic, between the lowest shapes and spins found at each charge, and include the weakly screened energy of charging a sheet in vacuum. Of the band gaps, only the screened hybrid's and G₀W₀'s have that energy too, so a level just beyond another method's edge (a negative depth) can be inside a free sheet's gap. The screened hybrid's depths can be a few tenths of an eV too large, as its gap is mostly wider than G₀W₀'s and lacks spin–orbit coupling. A substrate or a dielectric would narrow the gap, and make donors and acceptors shallower. A carrier spreads over the cell if its mean weight on the outer half of the atoms is over 60% of that on all. A charge that is only such a carrier isn't counted, and a method that doesn't hold a charge has no value for its levels. A defect that is positive at mid-gap acts as a donor, and one that is negative as an acceptor, while a neutral one may still be a deep trap. There two charges are given where a level lies within 0.1 eV, and a neutral defect's spread carrier counts as given up. The screening length is 2π times the in-plane polarisability. One-electron levels are Kohn–Sham eigenvalues above that method's valence band, aligned by the far atoms with no charge correction. They're among the ten bands on either side of the last filled one, less those that spread over the cell. Without spin or spin–orbit coupling each holds two electrons. HSE06's solid reservoirs have r²SCAN+rVV10's cells, which are scaled to its own minimum unless they hold layers, chains or molecules. In a limit that is rich in one of the host's elements, the monolayer sets the other's, and no further compound is considered. A method in which the monolayer is unstable against its elements has no such limits. Heights count from the bent sheet, and nearest atoms are in Å from the defect's middle, with z along the normal. Moments are Hirshfeld's. A small v is a vacancy.", "notes": ["Ge_ad(0) is counted, in r²SCAN+rVV10 and the runs that start from it, with another shape. There: One Ge lies 1.46 Å beyond the sheet's outer plane of atoms, in line with a site of S on the sheet's far side along the normal, with 3 S at 2.44 Å.", "At the charge -1, HSE06 didn't hold a further electron at the defect.", "At the charge -2, r²SCAN+rVV10 didn't hold a further electron at the defect."], "host_values": {"lattice_constants_Å": {"HSE06": [3.66], "r²SCAN+rVV10": [3.655], "rev-vdW-DF2": [3.683]}, "bonds_in_HSE06_Å": {"Sn–S": [2.56]}, "band_gap_eV": {"HSE06": 2.52, "screened hybrid": 3.58, "r²SCAN+rVV10": 1.95, "rev-vdW-DF2": 1.48, "r²SCAN+rVV10 with spin–orbit coupling": 1.96, "G₀W₀ from r²SCAN, on HSE06's structure": 3.38}, "valence_band_from_the_vacuum_eV": {"HSE06": -7.44, "screened hybrid": -8.03, "r²SCAN+rVV10": -7.11, "rev-vdW-DF2": -6.95, "r²SCAN+rVV10 with spin–orbit coupling": -7.11}, "static_screening_length_in_r²SCAN+rVV10_Å": 46.2, "carriers_trapped_by_the_perfect_sheet": {"about": "In the same cells and methods, the sheet with no defect was searched for a pair of holes or of electrons that traps itself, from joined atoms and broken bonds, and in HSE06 for a single carrier, from a few distortions. A positive depth means that they are lower trapped than in the band, and a negative one that the state is metastable. No barrier to trapping was calculated, and none of this was checked against a measurement.", "states": [{"carriers": "two holes", "structure_in_HSE06": "Of the host's atoms, these have drawn together: S–S from 3.66 to 2.11 Å. Of the host's atoms, these have drawn apart: S–Sn from 2.56 to 3.73 Å and S–Sn from 2.56 to 3.74 Å. The sheet bends by 0.2 Å across the cell.", "transition": "(+2/0)", "above_the_valence_band_eV": {"HSE06": 0.08, "screened hybrid": 0.51, "r²SCAN+rVV10": -0.37}}]}, "formation_energy_eV_per_formula_unit": {"HSE06": -1.36, "r²SCAN+rVV10": -1.38, "rev-vdW-DF2": -1.11}}, "formation_energy_when_neutral_eV": {"caution": "Some of these results are doubtful; see the notes after them.", "from diamond-structure Ge": {"HSE06": 1.35, "r²SCAN+rVV10": 1.39, "rev-vdW-DF2": 0.63}, "notes_on_the_results": {"caution": ["The defect overlaps its images, so this value depends on the cell's size. In r²SCAN+rVV10 it moves by +0.22 eV from Γ to the zone's boundary. At the charge 0, r²SCAN+rVV10 has another shape or spin than HSE06, and rev-vdW-DF2 starts from that."]}}, "energy_released_as_the_free_neutral_atom_joins_the_sheet_eV": {"HSE06": 2.37, "r²SCAN+rVV10": 2.66, "rev-vdW-DF2": 3.2}, "charge_with_the_Fermi_level_at_mid_gap": {"HSE06": "+2 or +1", "screened hybrid": "+2 or +1", "r²SCAN+rVV10": "+1", "rev-vdW-DF2": "+1"}, "charges_stable_within_the_gap": {"HSE06": [2, 1, 0], "screened hybrid": [2, 1, 0]}, "charge_transition_levels": [{"transition": "(+2/+1)", "from_the_vacuum_eV": {"HSE06": -6.21, "screened hybrid": -6.24, "r²SCAN+rVV10": -6.39, "rev-vdW-DF2": -6.61, "r²SCAN+rVV10 with spin–orbit coupling": -6.39}, "above_the_valence_band_eV": {"HSE06": 1.23, "screened hybrid": 1.78, "r²SCAN+rVV10": 0.72, "rev-vdW-DF2": 0.33, "r²SCAN+rVV10 with spin–orbit coupling": 0.72}, "below_the_conduction_band_eV": {"HSE06": 1.29, "screened hybrid": 1.8, "r²SCAN+rVV10": 1.23, "rev-vdW-DF2": 1.15, "r²SCAN+rVV10 with spin–orbit coupling": 1.23}}, {"transition": "(+1/0)", "caution": "Some of these results are doubtful; see the notes after them.", "from_the_vacuum_eV": {"HSE06": -5.8, "screened hybrid": -5.91, "r²SCAN+rVV10": -5.78, "rev-vdW-DF2": -6.03, "r²SCAN+rVV10 with spin–orbit coupling": -5.78}, "above_the_valence_band_eV": {"HSE06": 1.64, "screened hybrid": 2.12, "r²SCAN+rVV10": 1.33, "rev-vdW-DF2": 0.92, "r²SCAN+rVV10 with spin–orbit coupling": 1.34}, "below_the_conduction_band_eV": {"HSE06": 0.89, "screened hybrid": 1.47, "r²SCAN+rVV10": 0.62, "rev-vdW-DF2": 0.56, "r²SCAN+rVV10 with spin–orbit coupling": 0.62}, "notes_on_the_results": {"caution": ["The defect overlaps its images, so this value depends on the cell's size. In r²SCAN+rVV10 it moves by +0.14 eV from Γ to the zone's boundary. At the charge 0, r²SCAN+rVV10 has another shape or spin than HSE06, and rev-vdW-DF2 starts from that."]}}], "agreement_of_the_methods": "HSE06, r²SCAN+rVV10 and rev-vdW-DF2 agree on the sign of the formation energy from the elements, and span 0.76 eV, or 55% of the largest. HSE06, screened hybrid, r²SCAN+rVV10 and rev-vdW-DF2 agree on its charge at mid-gap, though a level lies close to there. From the vacuum, the 4 functionals' (+2/+1) levels span 0.40 eV, or 16% of HSE06's gap. From the vacuum, the 4 functionals' (+1/0) levels span 0.25 eV, or 10% of HSE06's gap.", "states": [{"charge": 2, "method": "HSE06", "net_spin_μB": 0, "structure": "One Ge lies 1.53 Å beyond the sheet's outer plane of atoms, in line with a site of S on the sheet's far side along the normal, with 3 S at 2.46 Å.", "Bader_charges_e": ["Ge +1.03"], "one_electron_levels_in_the_gap_eV": {"HSE06": ["2.29: empty, 61% on S, 33% on Sn, 5% on Ge"], "r²SCAN+rVV10 with spin–orbit coupling": ["1.70 (×2): empty"]}, "charge_correction_eV": 2.53, "nearest_atoms": ["Ge 0.00 0.00 3.02", "S 1.74 1.00 1.60", "S 0.00 -2.00 1.59", "S -1.73 1.01 1.59", "Sn -1.84 -1.06 0.03", "Sn 0.01 2.14 0.04", "Sn 1.85 -1.06 0.04"]}, {"charge": 1, "method": "HSE06", "net_spin_μB": 1, "structure": "One Ge lies 1.48 Å beyond the sheet's outer plane of atoms, in line with a site of S on the sheet's far side along the normal, with 3 S at 2.45 Å.", "largest_moments_μB": ["Ge 0.10", "Sn 0.06", "Sn 0.06", "Sn 0.06"], "Bader_charges_e": ["Ge +0.96"], "one_electron_levels_in_the_gap_eV": {"HSE06": ["2.01: up, filled, 59% on S, 32% on Sn, 9% on Ge", "2.25: down, empty, 61% on S, 33% on Sn, 6% on Ge"], "r²SCAN+rVV10 with spin–orbit coupling": ["1.58: filled", "1.69: empty"]}, "charge_correction_eV": 0.67, "nearest_atoms": ["Ge 0.00 0.00 2.91", "S 1.73 1.00 1.50", "S 0.00 -2.00 1.50", "S -1.73 1.00 1.50", "Sn 0.00 2.15 -0.07", "Sn -1.86 -1.08 -0.06", "Sn 1.86 -1.08 -0.07"], "next_states_found": [{"higher_by_eV": {"HSE06": 0.23}, "net_spin_μB": 1, "structure": "One Ge lies 1.39 Å beyond the sheet's outer plane of atoms, in line with a site of Sn along the normal, with 3 S at 2.46 Å. The sheet bends by 0.2 Å across the cell."}]}, {"charge": 0, "method": "HSE06", "net_spin_μB": 0, "structure": "One Ge lies 0.78 Å beyond the sheet's outer plane of atoms, in line with a site of Sn along the normal, with 3 S at 2.61 Å and 1 Sn at 2.64 Å. Of the host's atoms, these have drawn apart: S–Sn from 2.56 to 3.27 Å and S–Sn from 2.56 to 3.28 Å (×2).", "Bader_charges_e": ["Ge +0.75"], "one_electron_levels_in_the_gap_eV": {"HSE06": ["0.41: filled, 61% on S, 25% on Ge, 13% on Sn", "0.91: filled, 75% on S, 17% on Sn, 8% on Ge"], "r²SCAN+rVV10 with spin–orbit coupling": ["1.58 (×2): filled"]}, "nearest_atoms": ["Ge 0.00 0.00 2.33", "S 2.20 -1.27 1.76", "S 0.00 2.55 1.76", "S -2.20 -1.27 1.75", "Sn 0.00 0.00 -0.31"], "next_states_found": [{"higher_by_eV": {"HSE06": 0.19}, "net_spin_μB": 0, "structure": "One Ge lies 1.46 Å beyond the sheet's outer plane of atoms, in line with a site of S on the sheet's far side along the normal, with 3 S at 2.44 Å."}, {"higher_by_eV": {"HSE06": 0.48}, "net_spin_μB": 2, "structure": "One Ge lies 1.45 Å beyond the sheet's outer plane of atoms, in line with a site of S on the sheet's far side along the normal, with 3 S at 2.44 (×2) and 2.45 Å."}]}], "lowest_neutral_shapes_of_the_search": [{"method": "r²SCAN+rVV10, roughly, in the small cell", "above_the_lowest_eV": 0.0, "net_spin_μB": 0, "structure": "One Ge lies 0.77 Å beyond the sheet's outer plane of atoms, in line with a site of Sn along the normal, with 3 S at 2.58 (×2) and 2.61 Å and 1 Sn at 2.64 Å. Of the host's atoms, these have drawn apart: S–Sn from 2.57 to 3.26 Å and S–Sn from 2.57 to 3.28 Å (×2)."}, {"method": "r²SCAN+rVV10, roughly, in the small cell", "above_the_lowest_eV": 0.16, "net_spin_μB": 0, "structure": "One Ge lies 1.47 Å beyond the sheet's outer plane of atoms, in line with a site of S on the sheet's far side along the normal, with 3 S at 2.40 and 2.45 (×2) Å."}, {"method": "r²SCAN+rVV10, roughly, in the small cell", "above_the_lowest_eV": 0.26, "net_spin_μB": 0, "structure": "One Ge lies 1.34 Å beyond the sheet's outer plane of atoms, in line with a site of Sn along the normal, with 3 S at 2.44 Å."}], "run_times": ["r²SCAN+rVV10 single point in our DFT code (36 atoms): 12 s on 4 vCPUs (AMD EPYC).", "r²SCAN+rVV10 rough relaxations of the search, up to eight in turn, in our DFT code, 17 runs (37 atoms): 34 to 2,065 s each on 4 vCPUs (AMD EPYC 9755).", "relaxations with a learned potential, and not DFT (37 atoms): 10 s on one shared H100.", "r²SCAN+rVV10 single point in our DFT code, 5 runs (108 to 109 atoms): 27 to 124 s each on 16 vCPUs (AMD EPYC, AMD EPYC 9755).", "r²SCAN+rVV10 relaxation in our DFT code, 16 runs (109 atoms): 92 to 269 s each on 16 vCPUs (AMD EPYC 9755, Intel Xeon 6975P-C).", "HSE06 single point in our DFT code (108 atoms): 14 s on one H100.", "HSE06 relaxation in our DFT code, 7 runs (109 atoms): 13 to 25 s each on one H100.", "HSE06 search for a lower electronic state in our DFT code, 3 runs (109 atoms): 26 to 36 s each on one H100.", "r²SCAN+rVV10 search for a lower electronic state in our DFT code, 4 runs (109 atoms): 173 to 251 s each on 16 vCPUs (AMD EPYC 9755, Intel Xeon 6975P-C).", "screened hybrid single point in our DFT code (108 atoms): 26 s on one H200.", "screened hybrid single point with a search for a lower electronic state in our DFT code, 3 runs (109 atoms): 30 to 70 s each on one H100.", "rev-vdW-DF2 single point in our DFT code (108 atoms): 23 s on 16 vCPUs (AMD EPYC).", "rev-vdW-DF2 relaxation with a search for a lower electronic state in our DFT code, 3 runs (109 atoms): 123 to 225 s each on 16 vCPUs (AMD EPYC 9755, Intel Xeon 6975P-C).", "r²SCAN+rVV10 spin–orbit single point in our DFT code (108 atoms): 13 s on one H200.", "r²SCAN+rVV10 spin–orbit single point with a search for a lower electronic state in our DFT code, 3 runs (109 atoms): 11 to 24 s each on one H100."]}